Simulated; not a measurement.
{"formula": "RaVOF4", "space_group": "Fdd2", "property": "orbital make-up of the electronic states", "method": {"name": "r²SCAN+U (U = 1 eV on V), with Löwdin's projections of the states", "program": "our DFT code", "known_error": "In our tests on eleven compounds of Cr to Ni, VASP's U, which acts on other orbitals than our DFT code's, gave the d states 1 to 9 points more of the valence edge, in one made the lowest empty state another band's, and moved the d states' centre up by up to 0.4 eV and the anion's p down by up to 0.6 in the five where those were compared, while another choice of orbitals often changes a share by 10 to 60% of itself."}, "notes": ["Our DFT code projects the states on free atoms' orbitals, made orthogonal by Löwdin's method, and our own script averages over energy, so counts and shares are approximate.", "A shell's centre is the mean energy of the middle 80% of its filled states, over all its element's atoms, and its marks are the means around their 10% and 90% points. Its count includes its share of the bonds, so a formally empty shell has one too.", "What a shell has below the lowest energy that is counted, as in the 2s bands of N, O and F, is left out, so its count can be short.", "Energies are from the valence-band top, and states are counted down to −12 eV. A shell may have gaps between its marks, so its centre is a mean and needn't be a level. Weight in a distant band can pull a mark far out, and the centre too.", "The U lowers the filled states of the shell that it acts on and raises the empty ones, so these figures depend on its size.", "The shares of the highest filled and the lowest empty state are means over any states that are degenerate with them. Those within 0.3 eV can differ, since a flatter band nearby can outweigh that state.", "The rest of the states lies in shells that aren't named, such as most elements' outer s, or in no orbital, as between the atoms. Most metals' empty p shells aren't projected on, so their neighbours' counts and shares take in part of that weight.", "The empty d shell of Ra is projected on for the shares, and not for the counts.", "The d shell of Ra is wide enough to take in part of the neighbours' states, so its weight in the filled states can be too high.", "The values leave out spin–orbit coupling.", "The remaining notes are on the crystal's structure and ground state.", "Nearly all the compounds of Ra from which the hull is built are copies of like elements' compounds, so a missing competing phase is likelier than usual.", "In our tests on five chlorides and bromides, the gap in r²SCAN with a U was up to 1.5 eV too narrow. We have tested no fluoride, whose gap may be several eV too narrow.", "r²SCAN+U can choose the wrong magnetic order, or give one to a crystal that really has none.", "A U can give moments to a compound with one d electron that really has none, as it does the metal SrVO₃, and VO₂, whose ions really pair."], "caution": "The crystal's structure or ground state is in some doubt; see the notes after the results.", "values": {"filled_shells": {"V 3d": {"electrons_per_atom": 2.9, "centre_eV": -3.43, "lower_mark_eV": -5.8, "upper_mark_eV": 0.0}, "O 2p": {"electrons_per_atom": 4.7, "centre_eV": -3.27, "lower_mark_eV": -4.8, "upper_mark_eV": -2.6}, "F 2p": {"electrons_per_atom": 5.7, "centre_eV": -4.44, "lower_mark_eV": -5.8, "upper_mark_eV": -3.2}}, "shares_within_0.3_eV_of_the_valence_band_top_percent": {"V 3d": 79, "F 2p": 18, "Ra 6d": 1, "the rest": 1}, "shares_within_0.3_eV_of_the_conduction_band_bottom_percent": {"V 3d": 71, "O 2p": 19, "F 2p": 5, "Ra 6d": 2, "the rest": 3}, "shares_of_the_highest_filled_state_percent": {"V 3d": 78, "F 2p": 20, "the rest": 1}, "shares_of_the_lowest_empty_state_percent": {"V 3d": 73, "O 2p": 20, "F 2p": 3, "Ra 6d": 2, "the rest": 2}, "other_spins_edge_below_the_valence_band_top_eV": 2.6, "other_spins_edge_above_the_conduction_band_bottom_eV": 0.76, "top_and_bottom_have_opposite_spins": false}, "structure": {"cell": {"a": 7.987, "b": 28.087, "c": 7.503}, "sites": [["Ra", "16b", 0.0114, 0.1957, 0], ["V", "16b", -0.003, 0.1726, 0.5077], ["O", "16b", 0.0958, 0.4548, 0.8163], ["F", "16b", 0.0231, 0.1209, 0.6849], ["F", "16b", 0.0974, 0.2841, 0.8388], ["F", "16b", 0.0835, 0.1374, 0.3121], ["F", "16b", 0.0858, 0.0503, 0.9201]], "relaxed_in": "r²SCAN+U (U = 1 eV on V)", "starting_structure": "a guess, made by putting other elements into another crystal's structure, with its cell estimated from like compounds, by learned potentials and a fit to DFT's volumes"}, "ground_state": {"method": "r²SCAN+U", "program": "our DFT code", "energy_above_hull_meV_per_atom": 0, "magnetic_order": "ferromagnetic", "kind_of_order_is_decided_in_this_method": false}, "notes_on_the_results": {"notes": ["The remaining notes are on the crystal's structure and ground state.", "The magnetic order is undecided, since the lowest states are too close to rank with confidence.", "The electrons with a U may settle in several states, and this is the lowest that a search found in this cell."]}, "run_times": {"this_property": ["Our DFT code, r²SCAN+U single point with density of states, 2 runs (28 atoms, 5×5×5 k-mesh, 11×11×11 k-mesh for the density of states, spin-polarised): 5.1 to 17 min each on 16 vCPUs.", "Of these, the runs added for the analysis of the shells (methods run: r²SCAN+U) used 82 vCPU-minutes.", "Of these, the runs added for the analysis of the band edges (methods run: r²SCAN+U) used 4.6 vCPU-hours.", "A calculation may also rest on runs that weren't added for it."]}}